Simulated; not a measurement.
{"formula": "K2LiNiBr6", "space_group": "R-3m", "property": "relaxed structure and formation energy", "method": {"name": "r²SCAN+U+rVV10 (U = 2.4 eV on Ni)", "program": "dft", "known_error": "On oxides and halides with a U in our tests, it missed measured formation enthalpies by 0.03 eV per atom and volumes by 2% on average. Its competing phases and elements may have used any of our builds. Put on one zero, their energies agreed within 0.13 meV per atom in nine of ten, but about one magnetic run in fifty ended in another state."}, "notes": ["A learned potential took the relaxation's first steps, and DFT finished it. No distortion of lower symmetry was looked for, except any that an order of spins or orbitals brings, so the crystal may be unstable against one.", "The hull is built from a list of measured and predicted phases of these elements, in the same method. Most of those were relaxed by a learned potential and then loosely by DFT, which in a few left the potential's cell as it was.", "The energies of the metals with a U, and of O₂, F₂ and Cl₂, each have a shift that is fitted to measured formation enthalpies.", "The states at the Fermi level are averaged over about 0.1 eV.", "A label such as K1 counts that element's sites, in the structure's order.", "The formation energy is relative to bcc K, bcc Li, Ni's fitted energy and solid Br₂.", "Our list of phases has no other structure of this formula, so none was compared.", "r²SCAN+U+rVV10 can choose the wrong magnetic order, or give one to a crystal that really has none."], "caution": "Some of these results are doubtful; see the notes after them.", "structure": {"cell": {"a": 7.106, "c": 37.397}, "sites": [["K", "6c", 0, 0, 0.1237], ["K", "6c", 0, 0, 0.2984], ["Li", "6c", 0, 0, 0.4174], ["Ni", "3a", 0, 0, 0], ["Ni", "3b", 0, 0, 0.5], ["Br", "18h", 0.1638, 0.8362, 0.04], ["Br", "18h", 0.1656, 0.8344, 0.4615]], "relaxed_in": "r²SCAN+U+rVV10 (U = 2.4 eV on Ni)", "before_relaxation": {"source": "a calculated one from the Alexandria database", "space_group": "R-3m", "cell": {"a": 7.284, "c": 37.907}, "sites": [["K", "6c", 0, 0, 0.121], ["K", "6c", 0, 0, 0.302], ["Li", "6c", 0, 0, 0.418], ["Ni", "3a", 0, 0, 0], ["Ni", "3b", 0, 0, 0.5], ["Br", "18h", 0.1601, 0.8399, 0.0388], ["Br", "18h", 0.1602, 0.8398, 0.4623]]}}, "values": {"formation_energy_eV_per_atom": -1.263, "energy_above_hull_meV_per_atom": 85, "band_gap_eV": 0.0, "states_at_fermi_level_per_eV_per_atom": 0.28, "unenhanced_sommerfeld_coefficient_mJ_per_K2_per_mol_of_atoms": 0.65, "density_g_per_cm3": 3.8, "volume_Å3_per_atom": 27.26, "magnetic_order": "ferrimagnetic", "kind_of_order_is_decided_in_this_method": false, "net_moment_μB_per_formula_unit": 0.1, "dimensions_of_bonding": 3, "is_polar": false, "nearest_neighbours_Å": {"Ni–Br": 2.5, "Li–Br": 2.62, "K–Br": 3.49}, "neighbours": {"K1": "12 Br (6 at 3.56, 3 at 3.68 and 3 at 3.72 Å) [KBr₁₂ anticuboctahedron]", "K2": "12 Br (3 at 3.49, 6 at 3.56 and 3 at 4.05 Å) [KBr₁₂ cuboctahedron]", "Li": "6 Br (3 at 2.62 and 3 at 2.66 Å) [LiBr₆ octahedron, angles 85 to 95°]", "Ni1 and Ni2": "6 Br at 2.50 to 2.51 Å [NiBr₆ octahedron]", "Br1 and Br2": "1 Ni at 2.50 to 2.51 Å, 1 Li at 2.62 to 2.66 Å and 4 K at 3.49 to 4.05 Å"}, "shortest_distances_of_other_pairs_Å": {"Li–Ni": 3.09}, "lowest_mixture_of_other_formulas": [{"formula": "KBr", "space_group": "Fm-3m", "share_of_atoms": 0.3, "formation_energy_eV_per_atom": -1.979, "structure_is_from": "the Materials Project"}, {"formula": "NiBr2", "space_group": "R-3m", "share_of_atoms": 0.3, "formation_energy_eV_per_atom": -0.666, "structure_is_from": "the Materials Project"}, {"formula": "KBr3", "space_group": "Pnma", "share_of_atoms": 0.2, "formation_energy_eV_per_atom": -1.036, "structure_is_by_analogy": true}, {"formula": "LiBr", "space_group": "Fm-3m", "share_of_atoms": 0.2, "formation_energy_eV_per_atom": -1.736, "structure_is_from": "the Materials Project"}], "energy_above_that_mixture_meV_per_atom": 85}, "notes_on_the_results": {"notes": ["Through its 6 Br, Li shares a face with 1 Ni, and corners with 3 Ni. Through its 6 Br, Ni1 shares corners with 6 Li. Through its 6 Br, Ni2 shares faces with 2 Li. That count leaves out K.", "The magnetic order is undecided, since the lowest states are too close to rank with confidence.", "Occupations of the d shells' natural orbitals, out of 1 for each spin, with U = 2.4 eV on Ni: Ni1, majority 1.00 × 3, 0.97 × 2 and minority 1.00 × 3, 0.22 × 2; Ni2, majority 1.00 × 3, 0.94 × 2 and minority 1.00 × 3, 0.27 × 2.", "The electrons with a U may settle in several states, and this is the lowest that a search found in this cell.", "It has no gap, as the valence and conduction bands overlap, by at least 0.49 eV.", "The crystal comes out as a metal with its U, which suits insulators: a U favours moments, and an order of charges or orbitals that would open a gap can be missed."]}, "run_times": {"relaxation_and_ground_state": ["The learned potential PET-OMat, first guess at the structure, which DFT may not use (20 atoms): 11 s on 4 vCPUs (Intel Xeon).", "r²SCAN+U+rVV10 single point, 11 runs (20 atoms): from 15 s (32 k-points, light settings) to 62 s (25 k-points, spin-polarised) on 4 vCPUs (Intel Xeon), summing to 6.3 min.", "r²SCAN+U+rVV10 single point, 16 runs (spin-polarised): from 5 s (20 atoms, 25 k-points, light settings) to 76 s (40 atoms, 98 k-points) on 16 vCPUs, summing to 7.9 min.", "r²SCAN+U+rVV10 search for the lowest filling of the orbitals, 2 runs (20 atoms, 4 k-points, spin-polarised, light settings): 59 s to 2.0 min each on 4 vCPUs (Intel Xeon).", "r²SCAN+U+rVV10 relaxation (20 atoms, 75 k-points, spin-polarised, 6 steps): 14 s on 16 vCPUs (AMD EPYC).", "r²SCAN+U+rVV10 single point with band energies, 4 runs (20 atoms, 196 k-points, spin-polarised): from 14 s (bands at 15 k-points) to 45 s (bands at 50 k-points) on 16 vCPUs, summing to 2.2 min.", "Together these used 3.4 vCPU-hours."]}}